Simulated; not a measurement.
{"title": "The resistivity that dilute Al adds to NbSi2", "method": "Plane-wave PAW DFT in our DFT code, at 570 eV with a Fermi–Dirac smearing of 0.1 eV. In a small cell of 72 sites, r²SCAN relaxed each defect from one or more shaken starts with no symmetry, and the lowest end was searched for lower electronic and magnetic states in each functional but LAK, which is run without spin, and only where r²SCAN finds no moment. A moment that gains under 0.01 eV is dropped. That form, and up to two within 0.2 eV of it, were then relaxed with their symmetry held in a large cell of 243 sites at the crystal's own lattice, which chose between them. The resistivity is that of a lone defect in the infinite metal, to all orders in the large cell's self-consistent potential (on 3×3×3 k-points), and is averaged over its equivalent sites and orientations. One at.% is one defect for each 100 of the crystal's atoms. PBEsol, RPBE and LAK take the same structure, scaled to their own volume of the crystal. It's the cold, dilute limit, with no phonons, clusters or Kondo effect, and with no spin–orbit coupling unless that is named.", "our tests": "In our r²SCAN tests on about ten symmetric defects in six good metals, a denser mesh or a smearing of 0.04 eV changed the resistivity by at most 2%, and a cell of half the size by at most 4% (or 5% for one very weak scatterer). On 28 impurities' places, about twice as many fresh starts of the same kinds found nothing lower by more than about 0.01 eV, but other kinds of start often did. The functionals' spread is no bound on the error. Where H, B, C, N, O, F, P, S, Cl or Ar stands for a host atom, it was also searched from farther off that site. That found a lower form or pair at about one site in five, as their records say. Other guests had that search only in a few roomy hosts. About 600 of the searched sites also had a wider search in VASP, which led to a still lower form or pair at about 4% of them, so some of the rest probably have one too.", "lab check": "This method passed its lab check on elemental metals. The main method differed from the measured residual resistivities of 67 solutes and vacancies, in 12 elemental metals, by 30% on average, where our limit for passing is 35%. The 6 vacancies were off by a factor of 1.6 on average (5 too high), and the 12 solutes in cobalt by a factor of 1.6 on average (11 too low). The worst was a magnetic solute, too low by a factor of 4.9 in r²SCAN, but within a quarter in three other functionals. The main method differed from 6 less certain values, among them Ru's only two, by a factor of 2.3 on average. We found no measurement for Rh, Ir or a compound.", "host": {"formula": "NbSi2", "structure": "C40", "space group": "P6_222 (180)", "a, b and c in r²SCAN, Å": [4.793, 4.793, 6.585]}, "defects": [{"defect": "Al on the Nb site", "the added resistivity in the dilute limit, in µΩ·cm per at.%, as a mean over directions": {"r²SCAN": 62.8, "PBEsol": 60.4, "RPBE": 60.9, "LAK": 63.1}, "the methods' range, as % of their mean": 4, "that resistivity along each axis, in r²SCAN": {"a": 80.3, "c": 27.8}, "that resistivity from the small cell, in r²SCAN": {"relaxed": 61.7, "with the host's atoms left on their sites": 58.1}, "the relaxed defect, in r²SCAN": {"nearest atoms' distances from it, Å (and those of their sites in the perfect crystal)": ["4 Si at 2.62 (2.61)", "4 Si at 2.75 (2.73)", "2 Si at 2.91 (2.83)", "4 Nb at 3.23 (3.25)"], "largest move of a host atom, Å": 0.08, "swelling of the crystal at a fixed number of sites, Å³, from the stress": -0.6, "Bader charge, e": 1.98, "host atoms' median Bader charges, e": {"Nb": 0.9, "Si": -0.45}}, "search": {"starts": 1}}, {"defect": "Al on the Si site", "the added resistivity in the dilute limit, in µΩ·cm per at.%, as a mean over directions": {"r²SCAN": 5.79, "PBEsol": 5.76, "RPBE": 5.92, "LAK": 5.67}, "the methods' range, as % of their mean": 4, "that resistivity along each axis, in r²SCAN": {"a": 6.91, "c": 3.55}, "that resistivity from the small cell, in r²SCAN": {"relaxed": 5.67, "with the host's atoms left on their sites": 4.66}, "the relaxed defect, in r²SCAN": {"nearest atoms' distances from it, Å (and those of their sites in the perfect crystal)": ["2 Si at 2.57 (2.57)", "2 Nb at 2.67 (2.61)", "1 Si at 2.67 (2.66)", "2 Nb at 2.78 (2.75)", "2 Si at 2.78 (2.82)", "1 Nb at 2.86 (2.81)", "2 Si at 3.16 (3.18)"], "largest move of a host atom, Å": 0.06, "swelling of the crystal at a fixed number of sites, Å³, from the stress": 3.0, "Bader charge, e": 1.25, "host atoms' median Bader charges, e": {"Nb": 0.9, "Si": -0.45}}, "search": {"starts": 1}}], "where it sits": {"about": "Each place's energy over the lowest one's, in eV, with any host atom that it replaces returned to the crystal. Vibrations are left out, and this doesn't say how much dissolves. The energies depend on the host's chemical potentials, and are given at the two outer bounds, where one of its own point defects costs nothing. A compound that forms a second phase first can stop an eV or more short of either. A functional is left out if those defects lack it, or if in it they would form by themselves. A place that is lowest at both bounds is lowest at any composition, and otherwise these don't settle it.", "at the bound that is rich in Nb": {"on the Nb site": {"r²SCAN": 5.11, "PBEsol": 4.93, "RPBE": 4.78}, "on the Si site": {"r²SCAN": 0.0, "PBEsol": 0.0, "RPBE": 0.0}}, "at the bound that is rich in Si": {"on the Nb site": {"r²SCAN": 0.0, "PBEsol": 0.0, "RPBE": 0.0}, "on the Si site": {"r²SCAN": 1.7, "PBEsol": 1.62, "RPBE": 1.51}}, "halfway between those": {"on the Nb site": {"r²SCAN": 1.71, "PBEsol": 1.66, "RPBE": 1.63}, "on the Si site": {"r²SCAN": 0.0, "PBEsol": 0.0, "RPBE": 0.0}}}, "series": ["The resistivity of Al in place of an atom in conductors for wiring", "The resistivity of foreign atoms on the Nb site of NbSi2", "The resistivity of foreign atoms on the Si site of NbSi2"], "structures, in r²SCAN": {"crystal": {"primitive vectors, Å": [[4.7934, 0.0, 0.0], [-2.3967, 4.1512, 0.0], [0.0, 0.0, 6.585]], "atoms, Å": ["Nb -1.1984 2.0756 1.0975", "Nb 1.1984 2.0756 5.4875", "Nb 2.3967 0 3.2925", "Si 2.3967 2.8337 3.2925", "Si -1.2557 3.4925 5.4875", "Si 1.2557 3.4925 1.0975", "Si 0 1.3176 3.2925", "Si 3.6524 0.6588 5.4875", "Si 1.141 0.6588 1.0975"], "supercell, in primitive vectors": [[3, 0, 0], [0, 3, 0], [0, 0, 3]]}, "Al on the Nb site": {"place in the crystal, Å": [-1.198, 2.076, 1.097], "nearest atoms, from there": ["Al 0 0 0", "Si 1.187 -0.711 2.224", "Si -0.022 1.384 -2.224", "Si -1.187 0.711 2.224", "Si 0.022 -1.384 -2.224", "Si 2.352 -1.42 -0.016", "Si -0.054 2.747 0.016", "Si -2.352 1.42 -0.016", "Si 0.054 -2.747 0.016", "Si 2.519 1.455 0", "Si -2.519 -1.455 0", "Nb 2.377 0.014 -2.194", "Nb 1.201 2.051 2.194", "Nb -1.201 -2.051 2.194", "Nb -2.377 -0.014 -2.194", "Si -1.186 3.4 2.204", "Si 2.352 -2.727 -2.204", "Si -2.352 2.727 -2.204", "Si 1.186 -3.4 2.204", "Si 3.602 0.76 2.205", "Si 2.459 2.739 -2.205", "Si -3.602 -0.76 2.205", "Si -2.459 -2.739 -2.205", "Si -0.054 1.417 4.401", "Si 1.2 -0.755 -4.401", "Si 0.054 -1.417 4.401", "Si -1.2 0.755 -4.401"]}, "Al on the Si site": {"place in the crystal, Å": [2.397, 2.834, 3.292], "nearest atoms, from there": ["Al 0 -0.028 0", "Si -1.144 0.66 -2.199", "Si 1.144 0.66 2.199", "Si 0 2.64 0", "Nb -1.222 -0.769 2.253", "Nb 1.222 -0.769 -2.253", "Nb -2.426 1.338 -0.007", "Nb 2.426 1.338 0.007", "Si -2.364 -1.495 0.008", "Si 2.364 -1.495 -0.008", "Nb 0 -2.884 0", "Si -1.132 1.958 2.179", "Si 1.132 1.958 -2.179", "Si 1.236 -2.154 2.185", "Si -1.236 -2.154 -2.185", "Nb -1.199 3.4 -2.201", "Nb 1.199 3.4 2.201", "Nb -3.596 -0.759 -2.195", "Nb 3.596 -0.759 2.195", "Si -3.652 0.659 2.2", "Si 3.652 0.659 -2.2", "Si -1.261 -3.493 2.203", "Si 1.261 -3.493 -2.203", "Si -1.137 0.668 4.401", "Si 1.137 0.668 -4.401", "Nb -1.198 -0.759 -4.398", "Nb 1.198 -0.759 4.398"]}}, "run_times": ["r²SCAN relaxation of the perfect crystal in our DFT code (9 atoms): 15 s on 8 vCPUs (AMD EPYC).", "r²SCAN relaxations from several starts, without symmetry, in our DFT code, 2 runs (72 atoms): 267 to 432 s each on 16 vCPUs (AMD EPYC, Intel Xeon 6975P-C).", "r²SCAN search for lower electronic states in our DFT code, 2 runs (72 atoms): 486 to 604 s each on 16 vCPUs (AMD EPYC 9755, Intel Xeon).", "PBEsol stresses of the perfect crystal, for its volume, in our DFT code (9 atoms): 25 s on 8 vCPUs (AMD EPYC).", "PBEsol search for lower electronic states in our DFT code, 2 runs (72 atoms): 256 to 278 s each on 16 vCPUs (AMD EPYC 9755).", "RPBE stresses of the perfect crystal, for its volume, in our DFT code (9 atoms): 24 s on 8 vCPUs (AMD EPYC).", "RPBE search for lower electronic states in our DFT code, 2 runs (72 atoms): 308 to 588 s each on 16 vCPUs (Intel Xeon).", "r²SCAN relaxation in our DFT code (243 atoms): 704 s on 16 vCPUs (Intel Xeon 6975P-C).", "r²SCAN residual resistivity in our DFT code, 6 runs (72 to 243 atoms): 92 to 1,031 s each on 16 vCPUs (AMD EPYC, Intel Xeon, Intel Xeon 6975P-C).", "PBEsol residual resistivity in our DFT code, 2 runs (243 atoms): 584 to 952 s each on 16 vCPUs (Intel Xeon, Intel Xeon 6975P-C).", "RPBE residual resistivity in our DFT code, 2 runs (243 atoms): 767 to 817 s each on 16 vCPUs (AMD EPYC 9755, Intel Xeon 6975P-C).", "LAK stresses of the perfect crystal, for its volume, in our DFT code (9 atoms): 34 s on 8 vCPUs (AMD EPYC).", "LAK residual resistivity in our DFT code, 2 runs (243 atoms): 415 to 1,201 s each on 16 vCPUs (AMD EPYC, Intel Xeon Platinum 8488C).", "r²SCAN single point on the perfect supercell in our DFT code, 2 runs (72 to 243 atoms): 20 to 67 s each on 16 vCPUs (AMD EPYC).", "PBEsol single point on the perfect supercell in our DFT code (243 atoms): 39 s on 16 vCPUs (AMD EPYC).", "RPBE single point on the perfect supercell in our DFT code (243 atoms): 44 s on 16 vCPUs (AMD EPYC).", "r²SCAN stresses of the perfect crystal, for its volume, in our DFT code (9 atoms): 30 s on 8 vCPUs (AMD EPYC).", "r²SCAN relaxation in our DFT code, in which at least one calculation stopped for want of memory: 369 s on 16 vCPUs (AMD EPYC).", "r²SCAN relaxation in our DFT code (243 atoms): 18 s on one H100."]}